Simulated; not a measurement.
{"formula": "PbSc2Te4", "space_group": "Cmcm", "property": "electric field gradients and quadrupole couplings", "method": {"name": "r²SCAN+rVV10", "program": "dft", "known_error": "In our tests on 74 crystals, 83 quadrupole couplings of various elements lay typically 10% from the measured ones, and within 25% four times in five, though small ones can be far off."}, "notes": ["The gradients are for atoms at rest. Vzz is the tensor's principal value of largest size. A coupling is the size of eQVzz/h, for the isotope's tabulated quadrupole moment Q (Stone, IAEA, INDC(NDS)-0833, 2021). A site's number counts its element's sites in the structure's order.", "Spin–orbit coupling is left out, which can move the gradients at and beside Pb and Te. In our tests it moved some heavy elements' by next to nothing, and Bi's in Bi₂Se₃ by over half.", "We haven't compared a gradient at Pb with measurement, so the known error doesn't cover it.", "The remaining notes are on the crystal's structure and ground state.", "Without spin–orbit coupling, the gap in r²SCAN+rVV10 of a compound of Pb, Bi or Po can be far wider than the real one, as it is in PbTe and Bi₂Te₃.", "With spin–orbit coupling a gap in r²SCAN+rVV10 is usually too narrow, so it needn't be nearer the real one than the gap without."], "caution": "Some of these results are doubtful; see the notes after them.", "structure": {"cell": {"a": 4.209, "b": 13.868, "c": 14.55}, "sites": [["Pb", "4c", 0, 0.0995, 0.25], ["Sc", "8f", 0, 0.363, 0.0637], ["Te", "4a", 0, 0, 0], ["Te", "4c", 0, 0.4377, 0.25], ["Te", "8f", 0, 0.2703, 0.6147]], "relaxed_in": "r²SCAN+rVV10", "starting_structure": "a calculated one from the Alexandria database"}, "values": {"sites": {"Pb": {"Vzz_1e21_V_per_m2": 40.0, "asymmetry": 0.01}, "Sc": {"Vzz_1e21_V_per_m2": -1.58, "asymmetry": 0.16, "Vzz_axis": "towards a neighbouring Te", "isotope": "45Sc", "quadrupole_coupling_size_MHz": 8.41, "highest_NQR_line_MHz": 1.8}, "Te1": {"Vzz_1e21_V_per_m2": -7.35, "asymmetry": 0.49}, "Te2": {"Vzz_1e21_V_per_m2": 7.51, "asymmetry": 0.96}, "Te3": {"Vzz_1e21_V_per_m2": -6.83, "asymmetry": 0.59}}}, "ground_state": {"method": "r²SCAN+rVV10", "program": "dft", "energy_above_hull_meV_per_atom": 39, "magnetic_order": "none"}, "notes_on_the_results": {"notes": ["Where the asymmetry is near 1, Vzz's sign and axis say little.", "The remaining notes are on the crystal's structure and ground state.", "Another structure of this formula, one built by analogy in space group Pnma, lies 17 meV per atom below the crystal."]}, "run_times": {"this_property": ["r²SCAN+rVV10 single point with electric field gradients (14 atoms, 96 k-points): 16 s on 4 vCPUs (AMD EPYC)."]}}